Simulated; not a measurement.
{"formula": "PbZrO3", "space_group": "Pbam", "property": "a dopant's or impurity's charge states, levels and formation energy", "of": {"defect": "interstitial Cr"}, "series": ["Guests between the atoms in PbZrO3 (Pbam)", "Cr between the atoms in different crystals"], "results": {"r²SCAN": {"method": {"name": "r²SCAN supercell at one k-point, searched from several starting structures in PBEsol, corrected for its size, and set against HSE06's band edges", "program": "VASP 6.6.1 for the supercells and the alignment of the band edges, and our DFT code for the host's permittivities, gap in HSE06 and competing phases, with our own scripts for the search, the relaxations and the size correction", "known_error": "As it's run here, against 10 measured levels of interstitials (all in Si or Ge), this method was 0.08 eV off on average, or 7% of the gap (18% at worst), where guessing mid-gap is 27% off. Any that it didn't find in the gap (2) count as at its edge. That passed our mark. The tests of the method as it's run here weren't blind: the calculation, and our rules for which values count, were refined after results on those cases had been seen, though nothing was fitted to them. Formation energies were checked only for 8 interstitial 3d metals in Si, and were 0.43 eV (16%) from measured ones on average, and mostly too low.", "formation_energies": "They are VASP's, and aren't shifted to our DFT code's, since no repeat in that code gave one. Only one of the host's elements is set by our DFT code's formation energy of the host. VASP's PAW files here are lighter, and on 247 binary compounds such files' formation energies differed from our DFT code's by 2% on average, but by up to 0.6 eV an ion in oxides."}, "values": {"stable_charges": null, "transition_levels": null, "formation_energy_with_fermi_level_at_valence_band_top_eV": null, "formation_energy_with_fermi_level_in_mid_gap_eV": null}}, "HSE06": {"method": {"name": "HSE06 supercell at one k-point, with the atoms relaxed from where r²SCAN left them after a search in PBEsol, and corrected for its size", "program": "Our DFT code, after the semilocal runs in VASP 6.6.1, with our own scripts for the search, the relaxations and the size correction", "known_error": "As it's run here, against 9 measured levels of interstitials (all in Si or Ge), this method was 0.13 eV off on average, or 12% of the gap (28% at worst), where guessing mid-gap is 26% off. Any that it didn't find in the gap (2) count as at its edge. That missed our pass mark, since it lacked over a fifth of the levels. It gave no value for 1 more. The tests of the method as it's run here weren't blind: the calculation, and our rules for which values count, were refined after results on those cases had been seen, though nothing was fitted to them."}, "values": {"stable_charges": null, "transition_levels": null}}, "DD-RSH-CAM": {"method": {"name": "DD-RSH-CAM supercell at one k-point, with the atoms relaxed from where r²SCAN left them after a search in PBEsol, and corrected for its size", "program": "Our DFT code, after the semilocal runs in VASP 6.6.1, with our own scripts for the search, the relaxations and the size correction", "known_error": "As it's run here, against 9 measured levels of interstitials (all in Si or Ge), this method was 0.23 eV off on average, or 20% of the gap (54% at worst), and mostly too high, where guessing mid-gap is 26% off. Any that it didn't find in the gap (2) count as at its edge. That missed our pass mark, since it lacked over a fifth of the levels. It gave no value for 1 more. The tests of the method as it's run here weren't blind: the calculation, and our rules for which values count, were refined after results on those cases had been seen, though nothing was fitted to them."}, "values": {"stable_charges": null, "transition_levels": null}}}, "explaining_quantities": {"about": "These are for the first supercell, and the charges that came out stable, except those whose energy is only an estimate. Each functional relaxes from the last one's structure, and stops once it's predicted to gain under 8 meV more (16 in r²SCAN, after its first step), so distances may be a few hundredths of an Å off its own minimum, or still the last one's. One k-point can split bonds that should be equal, by as much as 6% for a soft centre in a narrow gap, and so a splitting of that size doesn't show a real distortion. A guest's move off its site may be false too. Orbitals are Kohn–Sham ones at the supercell's one k-point, which misses the band edges, and count from that functional's own valence-band top with no correction for the cell's charge, so they aren't transition levels. The nearest atoms needn't all be bonded.", "host_band_edges_on_r²SCAN's_structure_with_the_mean_potentials_aligned": {"r²SCAN": {"valence_band_top_eV": 0.0, "conduction_band_bottom_eV": 3.27}, "HSE06": {"valence_band_top_eV": -0.44, "conduction_band_bottom_eV": 3.41}}, "r²SCAN": {"moments_and_shares": "within VASP's atomic spheres", "by_charge": {"+6": {"is_settled": false, "nearest_atoms_Å": {"O": [1.73, 1.75, 1.76, 1.77]}, "largest_move_of_a_host_atom_Å": 0.7, "the_cell's_moment_μB": 0, "highest_filled_orbital": {"eV": -0.3, "percent_on_the_guest": 1}, "lowest_empty_orbital": {"eV": 0.42, "percent_on_the_guest": 68}}, "+5": {"is_settled": false, "nearest_atoms_Å": {"O": [1.73, 1.76, 1.84, 1.89]}, "largest_move_of_a_host_atom_Å": 0.67, "the_cell's_moment_μB": 1, "moment_on_the_guest_μB": 1.03, "highest_filled_orbital": {"eV": -0.27, "percent_on_the_guest": 19}, "lowest_empty_orbital": {"eV": 0.5, "percent_on_the_guest": 65}}, "+4": {"is_settled": false, "nearest_atoms_Å": {"O": [1.84, 1.85, 1.86, 1.89]}, "largest_move_of_a_host_atom_Å": 0.65, "the_cell's_moment_μB": 2, "moment_on_the_guest_μB": 1.77, "highest_filled_orbital": {"eV": -0.04, "percent_on_the_guest": 51}, "lowest_empty_orbital": {"eV": 0.89, "percent_on_the_guest": 76}}, "+3": {"is_settled": false, "nearest_atoms_Å": {"O": [1.93, 1.96, 1.96]}, "largest_move_of_a_host_atom_Å": 0.64, "the_cell's_moment_μB": 3, "moment_on_the_guest_μB": 2.58, "highest_filled_orbital": {"eV": 0.49, "percent_on_the_guest": 73}, "lowest_empty_orbital": {"eV": 1.7, "percent_on_the_guest": 54}}, "+2": {"is_settled": false, "nearest_atoms_Å": {"O": [1.97, 1.97, 2.0, 2.0]}, "the_cell's_moment_μB": 4, "moment_on_the_guest_μB": 3.06, "highest_filled_orbital": {"eV": 1.46, "percent_on_the_guest": 54}, "lowest_empty_orbital": {"eV": 3.36, "percent_on_the_guest": 28}}, "+1": {"is_settled": false, "nearest_atoms_Å": {"O": [1.98, 1.98, 2.0, 2.0]}, "largest_move_of_a_host_atom_Å": 0.54, "the_cell's_moment_μB": 3, "moment_on_the_guest_μB": 2.63, "highest_filled_orbital": {"eV": 2.32, "percent_on_the_guest": 33}, "lowest_empty_orbital": {"eV": 3.49, "percent_on_the_guest": 16}}, "-2": {"is_settled": false, "nearest_atoms_Å": {"O": [2.03, 2.03, 2.09, 2.09]}, "largest_move_of_a_host_atom_Å": 0.6, "the_cell's_moment_μB": 2, "moment_on_the_guest_μB": 2.11, "highest_filled_orbital": {"eV": 2.98, "percent_on_the_guest": 47}, "lowest_empty_orbital": {"eV": 3.65, "percent_on_the_guest": 8}}, "-4": {"is_settled": false, "nearest_atoms_Å": {"O": [2.04, 2.04, 2.08], "Pb": [2.6]}, "largest_move_of_a_host_atom_Å": 0.99, "the_cell's_moment_μB": 2, "moment_on_the_guest_μB": 1.89, "highest_filled_orbital": {"eV": 3.0, "percent_on_the_guest": 20}, "lowest_empty_orbital": {"eV": 3.67, "percent_on_the_guest": 8}}}}}, "structure": {"host": {"relaxed_in": "r²SCAN", "relaxed_by": "our DFT code", "cell": {"a": 5.916, "b": 11.826, "c": 8.22}, "sites": [["Pb", "4g", 0.2027, 0.1301, 0], ["Pb", "4h", 0.1936, 0.1242, 0.5], ["Zr", "8i", 0.2397, 0.3762, 0.2504], ["O", "4e", 0, 0, 0.2963], ["O", "4f", 0, 0.5, 0.2687], ["O", "4g", 0.1987, 0.9032, 0], ["O", "4h", 0.2235, 0.8446, 0.5], ["O", "8i", 0.0328, 0.2382, 0.2205]], "starting_structure": "a measured one from the Crystallography Open Database"}, "defect_in_r²SCAN": {"supercell_vectors_Å": [[-5.916, 0.0, 8.22], [5.916, 0.0, 8.22], [0.0, 11.826, 0.0]], "the_16_nearest_atoms_from_the_guest_by_charge_Å": {"+6, not settled": [["O", 1.23, 1.21, -0.09], ["O", -1.24, 1.23, -0.08], ["O", 1.19, -1.3, 0.07], ["O", -1.28, -1.22, 0.15], ["Pb", -0.43, -0.33, -2.6], ["Pb", -0.43, 0.04, 2.64], ["Zr", 3.07, -0.02, 0.04], ["Zr", -0.08, 3.14, 0.1], ["Zr", -0.11, -3.16, 0.0], ["Zr", -3.19, -0.05, 0.05], ["O", 0.03, 2.59, 2.11], ["O", -0.4, -2.69, -2.03], ["O", -2.79, -0.24, -2.02], ["O", -2.86, 0.22, 2.1], ["O", 3.04, 0.3, 2.09], ["O", 3.17, -0.3, -2.01]], "+5, not settled": [["O", 1.25, 1.2, -0.11], ["O", -1.25, -1.22, 0.17], ["O", -1.3, 1.3, -0.11], ["O", 1.28, -1.38, 0.07], ["Pb", -0.41, -0.32, -2.58], ["Pb", -0.39, 0.02, 2.64], ["Zr", 3.05, -0.09, 0.04], ["Zr", -0.1, 3.09, 0.09], ["Zr", -0.01, -3.12, -0.01], ["Zr", -3.14, -0.02, 0.04], ["O", 0.09, 2.63, 2.11], ["O", -0.39, -2.73, -2.03], ["O", -2.78, -0.29, -2.04], ["O", -2.88, 0.22, 2.1], ["O", 3.07, 0.29, 2.08], ["O", 3.21, -0.31, -2.02]], "+4, not settled": [["O", -1.3, 1.3, -0.1], ["O", 1.33, 1.27, -0.13], ["O", -1.33, -1.29, 0.2], ["O", 1.29, -1.38, 0.08], ["Pb", -0.41, -0.3, -2.58], ["Pb", -0.4, 0.0, 2.62], ["Zr", 3.01, -0.05, 0.03], ["Zr", -0.08, 3.06, 0.08], ["Zr", -0.04, -3.09, 0.0], ["Zr", -3.12, -0.05, 0.05], ["O", 0.08, 2.66, 2.11], ["O", -0.38, -2.77, -2.04], ["O", -2.81, -0.27, -2.05], ["O", -2.92, 0.25, 2.11], ["O", 3.09, 0.27, 2.08], ["O", 3.23, -0.33, -2.03]], "+3, not settled": [["O", -1.37, 1.36, -0.11], ["O", -1.39, -1.34, 0.23], ["O", 1.39, 1.37, -0.17], ["O", 1.34, -1.43, 0.08], ["Pb", -0.39, -0.21, -2.61], ["Pb", -0.41, 0.01, 2.63], ["Zr", 2.96, -0.04, 0.03], ["Zr", -0.12, 3.03, 0.08], ["Zr", -0.04, -3.05, 0.01], ["Zr", -3.1, -0.03, 0.05], ["O", 0.09, 2.67, 2.11], ["O", -0.4, -2.79, -2.03], ["O", -2.83, -0.28, -2.05], ["O", -2.95, 0.26, 2.13], ["O", 3.08, 0.28, 2.08], ["O", 3.24, -0.34, -2.02]], "+2, not settled": [["O", -1.58, -1.17, 0.0], ["O", 1.58, 1.17, 0.0], ["O", 0.0, 0.0, -2.0], ["O", 0.0, 0.0, 2.0], ["Pb", -1.88, 1.98, 0.0], ["Pb", 1.89, -1.98, 0.0], ["Zr", -1.5, -1.53, 2.11], ["Zr", 1.5, 1.53, 2.1], ["Zr", -1.5, -1.53, -2.11], ["Zr", 1.5, 1.53, -2.11], ["O", -0.18, -3.1, 1.86], ["O", 0.18, 3.1, -1.86], ["O", -0.19, -3.11, -1.86], ["O", 0.19, 3.11, 1.86], ["O", 2.97, 0.02, 2.43], ["O", -2.97, -0.02, -2.43]], "+1, not settled": [["O", 0.0, 0.0, 1.98], ["O", 0.0, 0.0, -1.98], ["O", -1.26, -1.56, 0.0], ["O", 1.25, 1.56, 0.0], ["Pb", 2.04, -1.74, 0.0], ["Pb", -2.04, 1.74, 0.0], ["Zr", 1.5, 1.51, 2.09], ["Zr", -1.5, -1.5, -2.09], ["Zr", -1.5, -1.5, 2.09], ["Zr", 1.5, 1.51, -2.09], ["O", -3.02, -0.02, 1.71], ["O", 3.02, 0.03, -1.71], ["O", -3.02, -0.03, -1.71], ["O", 3.03, 0.04, 1.71], ["O", -0.18, -3.09, -2.32], ["O", 0.17, 3.09, 2.33]], "-2, not settled": [["O", -0.01, 0.02, -2.03], ["O", 0.0, 0.0, 2.03], ["O", 1.65, 1.28, 0.01], ["O", -1.65, -1.29, -0.01], ["Pb", 1.78, -2.08, 0.0], ["Pb", -1.79, 2.08, 0.0], ["Zr", -1.45, -1.47, 2.07], ["Zr", 1.47, 1.46, -2.07], ["Zr", -1.46, -1.46, -2.08], ["Zr", 1.47, 1.46, 2.08], ["O", 0.13, 3.09, 1.75], ["O", -0.11, -3.09, -1.75], ["O", -0.12, -3.1, 1.75], ["O", 0.15, 3.11, -1.76], ["O", -3.06, -0.11, 2.27], ["O", 3.02, 0.05, -2.34]], "-4, not settled": [["O", -0.08, -0.24, -2.02], ["O", -0.09, -0.21, 2.03], ["O", 1.42, 1.53, 0.0], ["Pb", -2.24, 1.33, 0.0], ["Pb", 1.65, -2.03, -0.01], ["Zr", 1.24, 1.33, -2.07], ["Zr", 1.25, 1.33, 2.08], ["Zr", -1.59, -1.63, 1.78], ["Zr", -1.59, -1.64, -1.79], ["O", -2.3, -2.46, 0.0], ["O", 2.95, 0.01, 2.01], ["O", 2.96, 0.01, -2.02], ["O", -3.18, -0.21, -1.84], ["O", -3.21, -0.25, 1.88], ["O", -0.09, 2.88, -2.39], ["O", -0.09, 2.88, 2.39]]}}}, "notes": {"on all the methods": ["The perfect crystal gains by a distortion that a defect or a carrier set off in another calculation, so it is probably unstable at 0 K. These numbers count from the undistorted form, and a state whose cell has taken up that distortion comes out too low.", "Charges from +6 to −4 were calculated, in a supercell of 80 atoms whose images lie 10.1 Å apart. There, at one mean-value k-point, away from Γ, VASP relaxed 152 defect structures with PBEsol, and then, with r²SCAN, the best at each charge that the defect held. A relaxation stops, often at its first step in the second functional, once it is predicted to gain under 4 meV more in the first or 8 meV in the second (16 after its first step), and that gain is counted. One that runs out of steps may have up to 50 meV left. The size correction (after Kumagai and Oba) uses a static permittivity of 46 to 157 by axis.", "Only its likeliest places were calculated, so a lower one may have been missed.", "A guest that takes a host atom's site, and leaves that atom between the others, can count as this defect too, but the search often misses such forms. The values aren't compared with those of the two as separate defects, which may cost less.", "Every value leaves out spin–orbit coupling, which in r²SCAN narrows the host's gap by 0.29 eV (9%).", "The host was relaxed with its symmetry kept. On a coarser k-mesh that both codes took, VASP's gap with the supercell's PAW files differs from our DFT code's in HSE06 by +0.016 eV (+0.4%), and in DD-RSH-CAM by +0.048 eV (+1.1%). The conduction-band bottom is set by our DFT code's gap, so depths below it from VASP's cells would change by as much against VASP's own.", "DD-RSH-CAM's share of exact exchange comes from the electronic permittivity in r²SCAN, and wasn't made self-consistent. Fitted to the screening in the random-phase approximation on r²SCAN's bands, its inverse range is 1.36 Å⁻¹.", "The search can miss a lower structure. In the quickest 59 settled defects of a random sample, twelve further random starting structures at each charge that they held lowered the least energy at some Fermi level by over 0.1 eV in 8, in r²SCAN's first supercell, and by up to 1.3 eV (26% of that gap). This record's search had no such random structures.", "To scale any error here, 0.1 eV is 2.6% of this crystal's gap in HSE06. The tests and other runs of ours that the methods' notes cite mostly used earlier builds of the programs."], "on r²SCAN": ["The band edges are HSE06's, by our DFT code, 3.9 eV apart, with the top placed by VASP. Aligned by the mean electrostatic potential, HSE06's valence-band top lies 0.45 eV below r²SCAN's, and its conduction-band bottom 0.14 eV above r²SCAN's, whose gap is 3.27 eV with the supercell's settings. Unless it is said below, a deep level stays put while those edges move, so its depth changes by that edge's shift.", "The defect's levels aren't settled, since at a charge of −4 a rearrangement reached the far half of the cell. Started from the same rearrangement, the perfect supercell gains nothing that matters in PBEsol, so the rearrangement is the defect's own, and reaches too far for this cell.", "The study goes on without counting those runs of the defect, so none of the numbers below is settled. It takes more than one electron at once, but there the charge 0 lies 0.08 eV higher and −1 lies 0.00 eV higher, so near that a negative U isn't shown. (−2/−4) lies 3.84 eV above the valence-band top and 0.01 eV below the conduction-band bottom. It takes more than one electron at once, but there the charge −3 lies 0.02 eV higher, so near that a negative U isn't shown.", "At a charge of +4, with two unpaired electrons and 89% of the atoms' spin on one Cr, it has 4 O at 1.84 to 1.89 Å. At a charge of +3, with three unpaired electrons and 90% of the atoms' spin on one Cr, it has 4 O at 1.93 to 1.96 Å. At a charge of +5, with one unpaired electron and 71% of the atoms' spin on one Cr, it has 4 O at 1.73 to 1.89 Å. At a charge of +2, with four unpaired electrons and 89% of the atoms' spin on one Cr, it has 4 O at 1.97 to 2.00 Å. At a charge of +6, it has 4 O at 1.73 to 1.77 Å.", "Where the energy is below zero, the defect would form until it had moved the Fermi level. These energies put the crystal 34 meV per atom above its competing phases of other formulas, so it is taken as level with them, which narrows the chemical potentials' range or fixes them.", "Its luminescence isn't settled, since its levels aren't, so these numbers are only for information. The atoms then rearrange, by 28.2 amu^½ Å in mass-weighted distance, and give 0.62 eV to phonons, so the emission peaks at 1.32 eV. Of that relaxation, 0.35 eV is the correction for the cell's size, mostly for the ions' polarisation beyond it. The motion and its forces are only those within the cell. An atom moves by 1.5 Å or more, even to the nearest copy of the final structure. By the forces that set off that motion, the phonons' mean energy is 57 meV, and so the Huang–Rhys factor is 11. That makes the band 0.44 eV wide at half its height in the cold, and 0.49 eV at 300 K. The two states' parabolas cross 0.71 eV up, which is the classical barrier to capture without light. Any error in HSE06's gap passes into these energies.", "At a charge of +6, +2, −3 and −4 at least one starting structure didn't settle, or moved atoms too far out for this cell, and is left out. Where Cr has a partly filled d or f shell, its levels are less sure, since r²SCAN misplaces such a shell. The spin isn't settled, since with no unpaired electrons the charge of −4 lies only about 0.12 eV higher than with two. That near the valence-band top, and at so high a charge, (+6/+5) may not lie in the gap at all, given the error of the correction for the cell's size. That near the conduction-band bottom, and at so high a charge, (+1/−2) and (−2/−4) may not lie in the gap at all, given the error of the correction for the cell's size. At a charge of +6 the correction for the cell's size is 1.7 eV. It takes the charge as a point, and hasn't been tested here at so high a charge, so what rests on that state is less sure than usual. The search stops at a charge of −4, though the defect may have room for more electrons. So a level may be missing, and the formation energy too high where the Fermi level is high.", "These further numbers aren't settled. Another state at a charge of −4 isn't counted, since a rearrangement reached the far half of the cell. If it is counted, then by r²SCAN's own states, at +6, +5, +4, +3, +2, +1, 0, −1, −2, −3 and −4, the uncounted state at a charge of −4 misses being stable by 0.23 eV.", "The chemical potentials rest on energies at 0 K in r²SCAN, by our DFT code, of the elements, the host and any competing phases, each relaxed within its symmetry and searched for lower magnetic states in small cells. Those phases were picked from lists of known and predicted crystals by earlier calculations and learned potentials' estimates, so one may have been missed. Unmeasured cells that seem to be only the host with a little of the guest weren't counted.", "Only the nearest neighbours are listed, so longer bonds may be left out."], "on HSE06": ["The defect's levels aren't settled, since at a charge of −4 a rearrangement reached the far half of the cell. Started from the same rearrangement, the perfect supercell gains nothing that matters in PBEsol, so the rearrangement is the defect's own, and reaches too far for this cell. The study goes on without counting those runs of the defect, so none of the numbers below is settled.", "Our DFT code then relaxed the perfect cell and 15 of the defect's structures in HSE06, on the same lattice. The perfect cell's atoms moved by up to 0.05 Å, which gained 0.08 eV, and the defect's structures were given the same moves beforehand. The valence-band top and the gap of 3.92 eV are HSE06's by our DFT code for the crystal's own cell, whose atoms were relaxed likewise, but on a k-mesh and with its symmetry kept. That widened the gap by 0.07 eV.", "At each structure's end our DFT code searched for a lower electronic state, with the net spin free. The atoms were held in that search, so it can miss a state that is lower only once they have moved. For the states that count it found none more than 0.03 eV lower.", "Its levels in HSE06 aren't settled, since not every run finished soundly.", "These further numbers aren't settled. A state at a charge of −3 isn't counted, since in the hybrid even the atoms far from the defect moved a long way. Another state at a charge of −4 isn't counted, since a rearrangement reached the far half of the cell before the hybrid's own relaxation. A state at a charge of −3 isn't counted, since another spin lies well below it, for which there is no sound result. If they are counted, then by HSE06's own states, at +6, +5, +4, +3, +2, +1, 0, −1, −2, −3 and −4, (+4/+3) lies 0.60 eV above the valence-band top, (+3/+2) lies 1.95 eV above the valence-band top, (+2/+1) lies 0.35 eV below the conduction-band bottom, (+1/−1) lies 0.34 eV below the conduction-band bottom, (−1/−3) lies 0.26 eV below the conduction-band bottom, the uncounted state at a charge of −4 misses being stable by 0.96 eV and the uncounted state at a charge of −3 misses being stable by 0.71 eV."], "on DD-RSH-CAM": ["The defect's levels aren't settled, since at a charge of −4 a rearrangement reached the far half of the cell. Started from the same rearrangement, the perfect supercell gains nothing that matters in PBEsol, so the rearrangement is the defect's own, and reaches too far for this cell. The study goes on without counting those runs of the defect, so none of the numbers below is settled.", "Our DFT code then relaxed the perfect cell and 15 of the defect's structures in DD-RSH-CAM, on the same lattice. The perfect cell's atoms moved by up to 0.17 Å, which gained 0.35 eV, and the defect's structures were given the same moves beforehand. The valence-band top and the gap of 4.42 eV are DD-RSH-CAM's by our DFT code for the crystal's own cell, whose atoms were relaxed likewise, but on a k-mesh and with its symmetry kept. That widened the gap by 0.08 eV. DD-RSH-CAM's share of exact exchange falls from 100% at short range to 18% at long range, which is the inverse of the crystal's electronic permittivity, and is half way between at 0.4 Å. Where a band edge is made of d levels whose shell isn't full, DD-RSH-CAM's gap can be far too wide: by 1 to 3 eV in the monoxides from MnO to NiO (Liu et al., 2020, J. Phys.: Condens. Matter 32, 015502). In our tests it is 0.7 eV too wide in TiO₂, whose shell is empty, and in LiCoO₂, whose cobalt has no moment, it is 6.5 eV where HSE06 gives 4.2.", "At each structure's end our DFT code searched for a lower electronic state, with the net spin free. The atoms were held in that search, so it can miss a state that is lower only once they have moved. At a charge of +6 the state that counts is that search's, with two unpaired electrons, and lies 1.46 eV below the state with no net spin from which the search began, which is part of its gain on relaxing. At a charge of 0 the state that counts is that search's, with four unpaired electrons, and lies 0.90 eV below the state with two unpaired electrons from which the search began, which is part of its gain on relaxing. At a charge of −3 the state that counts is that search's, with three unpaired electrons, and lies 0.72 eV below the state with one unpaired electron from which the search began, which is part of its gain on relaxing.", "Its levels in DD-RSH-CAM aren't settled, since not every run finished soundly.", "That puts (+6/+5) 3.66 eV, (+5/+4) 3.40 eV, (+4/+3) 2.90 eV, (+3/+2) 1.92 eV, (+2/+1) 0.63 eV, (+1/−2) 0.23 eV and (−2/−4) 0.01 eV below HSE06's conduction-band bottom.", "These further numbers aren't settled. Another state at a charge of −4 isn't counted, since a rearrangement reached the far half of the cell before the hybrid's own relaxation. States at a charge of −1 and −3 aren't counted, since in the hybrid even the atoms far from the defect moved a long way. If they are counted, then by DD-RSH-CAM's own states, at +6, +5, +4, +3, +2, +1, 0, −1, −2, −3 and −4, (+6/+4) lies 0.17 eV above the valence-band top, (+4/+3) lies 0.32 eV above the valence-band top, (+3/+2) lies 1.95 eV below the conduction-band bottom, (+2/0) lies 0.49 eV below the conduction-band bottom, (0/−4) lies 0.27 eV below the conduction-band bottom, the uncounted state at a charge of −4 misses being stable by 1.88 eV, the uncounted state at a charge of −1 misses being stable by 0.23 eV and the uncounted state at a charge of −3 misses being stable by 0.00 eV."]}, "run_times": ["HSE06 single point, with a search for lower states, in our DFT code (80 atoms): 17 s on one H100.", "HSE06 relaxation, with a search for lower states, in our DFT code (80 atoms): 17 s on one H200.", "HSE06 band edges of the host in our DFT code (40 atoms): 43 s on 16 vCPUs (AMD EPYC).", "HSE06 relaxation of the host's own cell in our DFT code (40 atoms): 519 s on 8 vCPUs (Intel Xeon).", "HSE06 band edges of the host in our DFT code (40 atoms): 272 s on 8 vCPUs (Intel Xeon).", "HSE06 relaxation, with a search for lower states, in our DFT code, 15 runs (81 atoms): 1,610 to 13,817 s each on 8 vCPUs (AMD EPYC, Intel Xeon).", "DD-RSH-CAM single point, with a search for lower states, in our DFT code (80 atoms): 790 s on 8 vCPUs (AMD EPYC).", "DD-RSH-CAM relaxation, with a search for lower states, in our DFT code, 16 runs (80 to 81 atoms): 965 to 17,169 s each on 8 vCPUs (AMD EPYC, Intel Xeon).", "DD-RSH-CAM band edges of the host in our DFT code (40 atoms): 105 s on 16 vCPUs (AMD EPYC).", "DD-RSH-CAM relaxation of the host's own cell in our DFT code (40 atoms): 431 s on 8 vCPUs (AMD EPYC).", "DD-RSH-CAM band edges of the host in our DFT code (40 atoms): 444 s on 8 vCPUs (Intel Xeon)."]}